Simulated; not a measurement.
{"formula": "AgSCl5", "space_group": "Imma", "property": "refractive index and optical absorption", "method": {"name": "r²SCAN+rVV10 by independent particles, moved to HSE06's gap, without excitons, local fields, phonons or spin–orbit coupling", "program": "dft", "known_error": "In our tests on 54 crystals with direct gaps over 1.2 eV, it missed the refractive index measured below the gap by 3% on average, while Abbe numbers were about a quarter too high, and absorption near the edge was often only half the measured."}, "notes": ["Local fields would lower the index and the absorption most for light polarised perpendicular to its layers. In our tests on four layered semiconductors, that index less the one within the layers was 0.2 to 0.6 too high, so a large birefringence may be half the real one, and a small one many times too small or of the wrong sign.", "The onsets share the error of HSE06's gap. In our tests on 80 compounds of Cu or Ag, HSE06 missed the measured gap by 0.35 eV on average, and was usually too narrow.", "Coordinates of k are in the reciprocal axes of the conventional cell.", "The remaining notes are on the crystal's structure and ground state.", "r²SCAN+rVV10 puts Cu's and Ag's filled d levels too high, so such a compound's gap is typically 1 to 2 eV too narrow, and can close."], "caution": "Some of these results are doubtful; see the notes after them.", "structure": {"cell": {"a": 6.949, "b": 8.384, "c": 13.168}, "sites": [["Ag", "4c", 0.25, 0.25, 0.25], ["S", "4e", 0, 0.25, 0.6472], ["Cl", "4e", 0, 0.25, 0.1093], ["Cl", "8h", 0, 0.0296, 0.3371], ["Cl", "8i", 0.2279, 0.25, 0.552]], "relaxed_in": "r²SCAN+rVV10", "starting_structure": "a calculated one from the Alexandria database"}, "values": {"refractive_index_at_long_wavelengths": 2.38, "electronic_permittivity": 5.67, "refractive_index_at_589_nm": 2.99, "refractive_index_at_589_nm_by_polarisation": {"along a": 2.66, "along b": 3.6, "along c": 2.59}, "birefringence_at_long_wavelengths": 0.534, "birefringence_at_589_nm": 1.01, "abbe_number": null, "onset_of_direct_absorption_at_1_per_μm_eV": 2.01, "onset_above_band_gap_eV": 0.21, "onset_of_direct_absorption_at_10_per_μm_eV": 2.43, "direct_absorption_at_589_nm_per_μm": 1.7, "efficiency_of_an_ideal_solar_cell_0.5_μm_thick_by_direct_absorption_percent": 19.1}, "ground_state": {"method": "r²SCAN+rVV10", "program": "dft", "energy_above_hull_meV_per_atom": 89, "magnetic_order": "none"}, "notes_on_the_results": {"notes": ["Every transition is moved up by 0.72 eV, which makes the least direct gap 1.98 eV, as in HSE06. The band gap in HSE06 is 1.80 eV, and without phonons nothing is absorbed between the two.", "The transition across r²SCAN+rVV10's least direct gap, at the zone-boundary point k = (0, 0.5, 0.5), is weak: its Kane energy 2|p|²/m is 0.11 eV, as a mean over polarisations (0.32 along a, 0.00 along b and 0.00 along c). The first transition at that point whose mean Kane energy is 1 eV or more lies 0.62 eV higher.", "Some polarisation reaches 1 per μm at 1.98 eV, and at 2.27 eV all of them do, a spread of 0.29 eV. By axis, it is first reached at 1.98 eV along a, 2.12 eV along b and 2.27 eV along c.", "Up to 9 eV, the mean ε₂, smoothed by 0.1 eV, has a peak of 12 at 2.8 eV.", "Light of 589 nm lies above the direct gap, so the index there is the real part of a complex one, which we haven't tested and which can change fast with the wavelength. The mean index rises by 1.1599 from 656 to 486 nm, for an Abbe number of 1.7, which doesn't count, since the crystal absorbs at or near those wavelengths.", "Sunlight (AM1.5G) offers 19.6 mA/cm² above the band gap of 1.80 eV, of which a film 500 nm thick on a mirror, with no reflection at its front, absorbs 13.9 by direct transitions. With only the radiative loss of a perfect absorber with that gap, a film's efficiency would be 19.1%.", "The remaining notes are on the crystal's structure and ground state.", "Another structure of this formula, one built by analogy with a form of AuSCl₅, in space group P2_1/c, lies 23 meV per atom below the crystal."]}, "run_times": {"this_property": ["HSE06 single point with band energies (14 atoms, 48 k-points, bands at 4 k-points): 20 s on 16 vCPUs (AMD EPYC).", "r²SCAN+rVV10 single point with independent-particle optics (14 atoms, 48 k-points, 129 bands, k·p interpolation between the k-points): 53 s on 4 vCPUs (Intel Xeon).", "r²SCAN+rVV10 single point with independent-particle optics (14 atoms, 48 k-points, 1 k-point for the optics, 22 empty bands): 33 s on 4 vCPUs (Intel Xeon).", "Together these used 11 vCPU-minutes."]}}